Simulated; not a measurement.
{"formula": "BaLa3Cr3TiO12", "space_group": "P2/c", "property": "relaxed structure and formation energy", "method": {"name": "r²SCAN+U (U = 1 eV on Cr and 1.4 eV on Ti)", "program": "dft", "known_error": "On oxides and halides with a U in our tests, it missed measured formation enthalpies by 0.03 eV per atom and volumes by 1% on average. Its competing phases and elements may have used any of our builds. Put on one zero, their energies agreed within 0.13 meV per atom in nine of ten, but about one magnetic run in fifty ended in another state."}, "notes": ["The hull is built from a list of measured and predicted phases of these elements, in the same method. Most of those were relaxed by a learned potential and then loosely by DFT, which in a few left the potential's cell as it was.", "The energies of the metals with a U, and of O₂, F₂ and Cl₂, each have a shift that is fitted to measured formation enthalpies.", "A label such as La1 counts that element's sites, in the structure's order.", "The formation energy is relative to bcc Ba, double hcp La, Cr's fitted energy, Ti's fitted energy and O₂'s fitted energy.", "In our tests on oxides, the gap in r²SCAN with a U missed measured ones by 0.5 eV on average, and was about as often too wide as too narrow.", "r²SCAN+U can choose the wrong magnetic order, or give one to a crystal that really has none."], "values": {"formation_energy_eV_per_atom": -3.238, "energy_above_hull_meV_per_atom": 14, "band_gap_eV": 2.29, "density_g_per_cm3": 6.58, "volume_Å3_per_atom": 11.99, "magnetic_order": "antiferromagnetic", "kind_of_order_is_decided_in_this_method": true, "net_moment_μB_per_formula_unit": 0.0, "dimensions_of_bonding": 3, "is_polar": false, "nearest_neighbours_Å": {"Ti–O": 1.93, "Cr–O": 1.96, "La–O": 2.46, "Ba–O": 2.64}, "neighbours": {"Ba": "12 O at 2.64 to 3.04 Å [BaO₁₂ cuboctahedron]", "La1, La2 and La3": "12 O at 2.46 to 3.10 Å [distorted LaO₁₂ cuboctahedron]", "Cr1 and Cr2": "6 O at 1.96 to 2.01 Å [CrO₆ octahedron, angles 84 to 94°]", "Ti": "6 O (2 at 1.93, 2 at 1.97 and 2 at 1.98 Å) [TiO₆ octahedron, angles 85 to 95°]", "O1 and O2": "2 Cr at 1.96 to 1.98 Å (168 to 178° apart), 1 Ba at 2.74 to 3.00 Å and 3 La at 2.54 to 2.77 Å", "O3": "2 Ti at 1.97 Å (171° apart), 2 La at 2.62 and 2.97 Å and 2 Ba at 2.77 Å", "O4 and O5": "2 Cr at 1.97 to 1.98 Å (161 to 169° apart) and 4 La at 2.47 to 3.06 Å", "O6 and O7": "1 Ti at 1.93 to 1.98 Å, 1 Cr at 2.00 to 2.01 Å (Ti–O–Cr 163 to 171°), 2 Ba at 2.64 to 3.04 Å and 2 La at 2.55 to 2.92 Å", "O8": "2 Cr at 1.96 and 1.97 Å (159° apart) and 4 La (2 at 2.46 to 2.60 and 2 at 2.93 to 3.10 Å)"}, "shortest_distances_of_other_pairs_Å": {"La–Cr": 3.34, "Ba–Ti": 3.38, "La–Ti": 3.4, "Ba–Cr": 3.41, "Cr–Cr": 3.86, "La–La": 3.87, "Ba–La": 3.91, "Cr–Ti": 3.91, "Ba–Ba": 3.93, "Ti–Ti": 3.93}, "lowest_mixture_of_other_formulas": [{"formula": "LaCrO3", "space_group": "Pnma", "share_of_atoms": 0.75, "formation_energy_eV_per_atom": -3.199, "structure_is_from": "the Materials Project"}, {"formula": "BaTiO3", "space_group": "R3m", "share_of_atoms": 0.25, "formation_energy_eV_per_atom": -3.412, "structure_is_from": "the Materials Project"}], "energy_above_that_mixture_meV_per_atom": 14}, "structure": {"cell": {"a": 5.531, "b": 11.028, "c": 7.863, "beta": 90.38}, "sites": [["Ba", "2e", 0, 0.0007, 0.25], ["La", "2e", 0, 0.4986, 0.25], ["La", "2f", 0.5, 0.2514, 0.25], ["La", "2f", 0.5, 0.7445, 0.25], ["Cr", "2b", 0.5, 0.5, 0], ["Cr", "4g", 0.0045, 0.253, 0.4996], ["Ti", "2d", 0.5, 0, 0], ["O", "2e", 0, 0.2492, 0.25], ["O", "2e", 0, 0.7285, 0.25], ["O", "2f", 0.5, 0.0136, 0.25], ["O", "2f", 0.5, 0.5167, 0.25], ["O", "4g", 0.208, 0.3968, 0.0128], ["O", "4g", 0.2397, 0.116, 0.5108], ["O", "4g", 0.2847, 0.1437, 0.9889], ["O", "4g", 0.2957, 0.3553, 0.4856]], "relaxed_in": "r²SCAN+U (U = 1 eV on Cr and 1.4 eV on Ti)", "before_relaxation": {"source": "a calculated one from the Materials Project", "space_group": "P2/c", "cell": {"a": 5.601, "b": 11.177, "c": 7.927, "beta": 90.6}, "sites": [["Ba", "2e", 0, 0.0026, 0.25], ["La", "2e", 0, 0.4934, 0.25], ["La", "2f", 0.5, 0.2516, 0.25], ["La", "2f", 0.5, 0.7458, 0.25], ["Cr", "2b", 0.5, 0.5, 0], ["Cr", "4g", 0.0036, 0.2529, 0.5005], ["Ti", "2d", 0.5, 0, 0], ["O", "2e", 0, 0.2408, 0.25], ["O", "2e", 0, 0.7153, 0.25], ["O", "2f", 0.5, 0.0227, 0.25], ["O", "2f", 0.5, 0.5318, 0.25], ["O", "4g", 0.216, 0.3933, 0.0281], ["O", "4g", 0.2482, 0.1193, 0.5205], ["O", "4g", 0.2795, 0.1399, 0.9793], ["O", "4g", 0.2888, 0.3589, 0.4692]]}}, "notes_on_the_results": {"notes": ["DFT reaches this structure both by itself and after a learned potential has taken the relaxation's first steps. No distortion of lower symmetry was looked for, except any that an order of spins or orbitals brings, so the crystal may be unstable against one.", "Through its 12 O, Ba shares faces with 2 Ba, 4 La, 4 Cr and 4 Ti, and corners with 2 Ba and 10 La. Through its 12 O, La1 shares faces with 6 La and 8 Cr, and corners with 2 Ba and 10 La. Through their 12 O, La2 and La3 each share faces with 2 Ba, 4 La, 6 Cr and 2 Ti, and corners with 4 Ba and 8 La. Through its 6 O, Cr1 shares faces with 8 La, and corners with 6 Cr (Cr–O–Cr 159 to 169°). Through its 6 O, Cr2 shares faces with 2 Ba and 6 La, and corners with 4 Cr (Cr–O–Cr 159 to 178°) and 2 Ti. Through its 6 O, Ti shares faces with 4 Ba and 4 La, and corners with 4 Cr and 2 Ti (Ti–O–Ti 171°).", "Another structure of this formula, one from the Materials Project in space group Pmmm, lies 12 meV per atom above the crystal.", "Occupations of the d shells' natural orbitals, out of 1 for each spin, with U = 1 eV on Cr and 1.4 eV on Ti: Cr1, majority 0.98 × 3, 0.30 × 2 and minority 0.24 × 2, 0.11 × 3; Cr2, majority 0.98 × 3, 0.30 × 2 and minority 0.24 × 2, 0.11 × 2, 0.10; Ti, 0.29, 0.28, 0.19 × 2, 0.17 in both spins.", "Whether the band gap is direct is left open, since the calculated cell, of 80 atoms, is nearly 8 copies of a smaller one, whose bands it folds together."]}, "run_times": {"relaxation_and_ground_state": ["The learned potential PET-OMat, first guess at the structure, which DFT may not use (40 atoms): 10 s on 4 vCPUs (Intel Xeon).", "r²SCAN+U single point, 28 runs (spin-polarised): from 11 s (40 atoms, 12 k-points, light settings) to 2.7 min (80 atoms, 40 k-points) on 16 vCPUs, summing to 17 min.", "r²SCAN+U single point, 7 runs (40 atoms, 12 k-points, light settings): from 34 s to 75 s (spin-polarised) on 4 vCPUs (Intel Xeon), summing to 6.4 min.", "r²SCAN+U relaxation, 3 runs (spin-polarised): from 36 s (40 atoms, 12 k-points, 6 steps) to 1.8 min (80 atoms, 12 k-points, 5 steps) on 16 vCPUs (Intel Xeon), summing to 3.3 min.", "r²SCAN+U single point with band energies, 2 runs (80 atoms, 40 k-points, spin-polarised): 4.7 min (bands at 10 k-points) and 5.0 min (bands at 42 k-points) on 16 vCPUs (Intel Xeon).", "Together these used 8.3 vCPU-hours."]}}